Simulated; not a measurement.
{"material": "Ca(111) on AlF₃(01−12) (rhombohedral trifluoride structure)", "family": "metal films on ceramics with which they would react", "design": {"metal": "Ca(111)", "substrate": "AlF3(01-12)"}, "interface": "Ca(111) on AlF₃(01−12) (rhombohedral trifluoride structure)", "metal_structure": "fcc", "model": "A clean film on a clean face, at 0 K. It is strained to a common cell with at least six of its atoms to a layer, and never to a smaller one or a multiple of that, even where the two lattices match, so it usually meets the face at many different sites. The work of adhesion is the work to part them, or twice the metal's surface energy if that is less. The contact angle follows from it by the Young–Dupré equation.", "method": "r²SCAN+rVV10 with PAW at 450 eV, in the DFT code. The learned potential PET-MAD searched for the face's reconstruction and the film's placing, and DFT relaxed the lowest that it found, with the ceramic's lower half held and the film's outer layers rigid. There is no dipole correction. Each material's crystal and surface energy, and an insulator's band edges, were calculated once beforehand, and aren't among this design's timed runs.", "check_against_measurements": {"summary": "This method failed its check. On 45 pairs that would react, changes in the work of adhesion were 1.3 J/m² from those of liquid drops, mostly read at second hand, where 0.45 was allowed and predicting none gives 0.94. Under half of the large changes had the right sign. The drops' works were divided by 0.78, for temperature. A real drop lies on the products of its reaction, while this film lies on the unreacted crystal. The angle was not scored, and the height and any barrier are unchecked.", "properties": {}}, "warnings": ["This face is polar, so half of its outermost plane was moved to the slab's other side. A real one may be compensated otherwise."], "work_of_adhesion_J_per_m2": 1.12, "work_to_part_J_per_m2": 1.27, "work_to_part_before_sides_relax_J_per_m2": 2.41, "work_to_part_by_PET_MAD_J_per_m2": 1.13, "given_back_as_sides_relax_J_per_m2": {"film": 0.06, "ceramic": 1.07}, "contact_angle_degrees": 0, "metal_surface_energy_J_per_m2": 0.56, "ceramic_surface_energy_mean_of_both_faces_J_per_m2": 1.2, "first_layer_above_highest_ceramic_atom_angstrom": 1.01, "first_layer_to_nearest_ceramic_atom": {"Ca–F": {"least_angstrom": 2.27, "mean_angstrom": 2.36, "film_atoms": 7, "film_atoms_near_the_least": 7, "near_means_within_angstrom": 0.35}, "Ca–Al": {"least_angstrom": 3.28, "mean_angstrom": 3.31, "film_atoms": 7, "film_atoms_near_the_least": 7, "near_means_within_angstrom": 0.35}}, "in_the_top_angstrom_of_a_cell_of_the_bare_face": "1 F", "area_angstrom2": 96.1, "film_principal_strains": [0.0683, -0.0362], "angle_as_laid_between_film_shortest_in_plane_bond_and_face_shortest_repeat_degrees": 9.9, "k_mesh": [3, 3, 1], "electron_barrier_with_HSE06_edges_eV": 2.59, "ceramic_HSE06_gap_on_its_mesh_eV": 10.71, "barrier_range_over_the_middle_atoms_eV": 1.39, "barrier_definition": "The bulk's HSE06 conduction edge, lined up on the electrostatic potential at the slab's middle atoms, less the slab's r²SCAN+rVV10 Fermi level. The range is the span of those atoms' line-ups. That span is between single sites of a thin, relaxed slab, and isn't the mean's error. In 173 test designs the innermost atoms alone moved the mean by at most about 0.25 eV.", "bulk_HSE06_and_r2SCAN_edges_seconds_on_16_CPUs": 45, "crystals": ["AlF₃ is indexed in R-3c, with a = 4.802 Å, c = 12.491 Å, as DFT relaxed it. It started from the Crystallography Open Database's entry 1000467, which PET-MAD relaxed first."], "structure_relaxed_by_PET_MAD": {"cell_angstrom": [[0.0, 10.004, 0.0], [-9.603, -5.002, 0.0], [0.0, 0.0, 32.088]], "elements": ["F", "F", "F", "F", "F", "F", "F", "F", "F", "F", "F", "F", "Al", "Al", "Al", "Al", "Al", "Al", "Al", "Al", "F", "F", "F", "F", "F", "F", "F", "F", "F", "F", "F", "F", "F", "F", "F", "F", "F", "F", "F", "F", "F", "F", "F", "F", "Al", "Al", "Al", "Al", "Al", "Al", "Al", "Al", "F", "F", "F", "F", "F", "F", "F", "F", "F", "F", "F", "F", "F", "F", "F", "F", "F", "F", "F", "F", "F", "F", "F", "F", "Al", "Al", "Al", "Al", "Al", "Al", "Al", "Al", "F", "F", "F", "F", "F", "F", "F", "F", "F", "F", "F", "F", "Ca", "Ca", "Ca", "Ca", "Ca", "Ca", "Ca", "Ca", "Ca", "Ca", "Ca", "Ca", "Ca", "Ca", "Ca", "Ca", "Ca", "Ca", "Ca", "Ca", "Ca", "Ca", "Ca", "Ca", "Ca", "Ca", "Ca", "Ca"], "positions_angstrom": [[-1.917, 2.199, 5.5], [-1.917, 7.201, 5.5], [-6.719, -2.803, 5.5], [-6.719, 2.199, 5.5], [-3.512, 0.629, 6.813], [-3.512, 5.631, 6.813], [-8.314, 5.631, 6.813], [-8.314, 0.629, 6.813], [-3.908, 3.173, 6.856], [-3.908, -1.829, 6.856], [-8.71, -1.829, 6.856], [-8.71, 3.173, 6.856], [-4.8, 4.584, 7.382], [-4.8, -0.418, 7.382], [-9.601, -0.418, 7.382], [-9.601, 4.584, 7.382], [-2.433, 2.1, 7.082], [-2.433, 7.102, 7.082], [-7.235, -2.903, 7.082], [-7.235, 2.1, 7.082], [-1.445, 3.596, 7.564], [-1.445, 8.598, 7.564], [-6.246, -1.407, 7.564], [-6.246, 3.596, 7.564], [-1.032, 0.99, 7.54], [-1.032, 5.992, 7.54], [-5.834, 5.992, 7.54], [-5.834, 0.99, 7.54], [-2.861, 2.004, 8.924], [-2.861, 7.006, 8.924], [-7.662, -2.998, 8.924], [-7.662, 2.004, 8.924], [-4.255, 4.514, 9.027], [-4.255, -0.488, 9.027], [-9.056, -0.488, 9.027], [-9.056, 4.514, 9.027], [-0.957, 2.928, 10.357], [-0.957, 7.931, 10.357], [-5.759, -2.074, 10.357], [-5.759, 2.928, 10.357], [-1.443, 0.427, 10.357], [-1.443, 5.43, 10.357], [-6.245, 5.43, 10.357], [-6.245, 0.427, 10.357], [-2.401, 1.911, 10.707], [-2.401, 6.913, 10.707], [-7.202, -3.091, 10.707], [-7.202, 1.911, 10.707], [-4.802, 4.412, 10.707], [-4.802, -0.59, 10.707], [0.0, 4.412, 10.707], [0.0, 9.414, 10.707], [-3.365, 3.382, 11.109], [-3.366, -1.619, 11.114], [-8.168, -1.616, 11.107], [-8.166, 3.383, 11.109], [-3.838, 0.888, 11.099], [-3.841, 5.891, 11.101], [-8.644, -4.111, 11.092], [-8.643, 0.89, 11.101], [-0.533, 4.3, 12.442], [-0.517, 9.342, 12.427], [-5.316, -0.661, 12.446], [-5.308, 4.303, 12.448], [-1.927, 1.803, 12.487], [-1.897, 6.79, 12.482], [-6.726, -3.199, 12.486], [-6.706, 1.8, 12.512], [-3.318, 0.154, 13.918], [-3.274, 5.122, 13.855], [-8.078, 5.123, 13.853], [-8.11, 0.12, 13.806], [-3.905, 2.67, 13.914], [-3.896, 7.653, 13.802], [-8.708, -2.375, 13.845], [-8.715, 2.659, 13.803], [-4.781, 4.201, 14.122], [-4.791, -0.844, 14.11], [0.025, 4.153, 14.105], [0.034, 9.192, 14.085], [-2.399, 1.706, 14.225], [-2.404, 6.675, 14.236], [-7.213, -3.324, 14.26], [-7.264, 1.66, 14.268], [-1.473, 3.244, 14.566], [-1.51, 8.296, 14.468], [-6.272, -1.764, 14.543], [-6.297, 3.285, 14.57], [-0.895, 0.69, 14.558], [-0.828, 5.723, 14.558], [-5.611, 5.773, 14.497], [-5.687, 0.661, 14.646], [-4.494, 4.245, 15.983], [-4.356, -1.056, 15.961], [-9.164, -0.919, 15.908], [-9.314, 4.021, 15.914], [-4.591, 6.602, 16.703], [-3.034, 3.047, 17.262], [-2.026, 9.395, 16.6], [-7.185, 3.893, 16.774], [-5.942, 10.32, 17.061], [-9.833, 1.058, 16.88], [-8.672, 7.336, 17.244], [-3.728, 10.179, 20.192], [-2.473, 6.525, 20.008], [-1.004, 13.074, 20.375], [-6.472, 7.282, 20.184], [-5.25, 3.693, 20.226], [-9.324, 4.419, 20.126], [-7.915, 10.84, 20.2], [-3.203, 12.672, 23.384], [-1.831, 9.099, 23.384], [-0.46, 5.526, 23.384], [-5.947, 9.814, 23.384], [-4.575, 6.241, 23.384], [-8.691, 6.955, 23.384], [-7.319, 3.382, 23.384], [-4.118, 8.384, 26.588], [-2.746, 4.812, 26.588], [-1.374, 11.243, 26.588], [-6.862, 5.526, 26.588], [-5.49, 11.958, 26.588], [-9.605, 2.668, 26.588], [-8.233, 9.099, 26.588]]}, "structure_relaxed_by_DFT": {"cell_angstrom": [[0.0, 10.004, 0.0], [-9.603, -5.002, 0.0], [0.0, 0.0, 32.088]], "elements": ["F", "F", "F", "F", "F", "F", "F", "F", "F", "F", "F", "F", "Al", "Al", "Al", "Al", "Al", "Al", "Al", "Al", "F", "F", "F", "F", "F", "F", "F", "F", "F", "F", "F", "F", "F", "F", "F", "F", "F", "F", "F", "F", "F", "F", "F", "F", "Al", "Al", "Al", "Al", "Al", "Al", "Al", "Al", "F", "F", "F", "F", "F", "F", "F", "F", "F", "F", "F", "F", "F", "F", "F", "F", "F", "F", "F", "F", "F", "F", "F", "F", "Al", "Al", "Al", "Al", "Al", "Al", "Al", "Al", "F", "F", "F", "F", "F", "F", "F", "F", "F", "F", "F", "F", "Ca", "Ca", "Ca", "Ca", "Ca", "Ca", "Ca", "Ca", "Ca", "Ca", "Ca", "Ca", "Ca", "Ca", "Ca", "Ca", "Ca", "Ca", "Ca", "Ca", "Ca", "Ca", "Ca", "Ca", "Ca", "Ca", "Ca", "Ca"], "positions_angstrom": [[-1.917, 2.199, 5.5], [-1.917, 7.201, 5.5], [-6.719, -2.803, 5.5], [-6.719, 2.199, 5.5], [-3.512, 0.629, 6.813], [-3.512, 5.631, 6.813], [-8.314, 5.631, 6.813], [-8.314, 0.629, 6.813], [-3.908, 3.173, 6.856], [-3.908, -1.829, 6.856], [-8.71, -1.829, 6.856], [-8.71, 3.173, 6.856], [-4.8, 4.584, 7.382], [-4.8, -0.418, 7.382], [-9.601, -0.418, 7.382], [-9.601, 4.584, 7.382], [-2.433, 2.1, 7.082], [-2.433, 7.102, 7.082], [-7.235, -2.903, 7.082], [-7.235, 2.1, 7.082], [-1.445, 3.596, 7.564], [-1.445, 8.598, 7.564], [-6.246, -1.407, 7.564], [-6.246, 3.596, 7.564], [-1.032, 0.99, 7.54], [-1.032, 5.992, 7.54], [-5.834, 5.992, 7.54], [-5.834, 0.99, 7.54], [-2.861, 2.004, 8.924], [-2.861, 7.006, 8.924], [-7.662, -2.998, 8.924], [-7.662, 2.004, 8.924], [-4.255, 4.514, 9.027], [-4.255, -0.488, 9.027], [-9.056, -0.488, 9.027], [-9.056, 4.514, 9.027], [-0.957, 2.928, 10.357], [-0.957, 7.931, 10.357], [-5.759, -2.074, 10.357], [-5.759, 2.928, 10.357], [-1.443, 0.427, 10.357], [-1.443, 5.43, 10.357], [-6.245, 5.43, 10.357], [-6.245, 0.427, 10.357], [-2.401, 1.911, 10.707], [-2.401, 6.913, 10.707], [-7.202, -3.091, 10.707], [-7.202, 1.911, 10.707], [-4.802, 4.412, 10.707], [-4.802, -0.59, 10.707], [0.0, 4.412, 10.707], [0.0, 9.414, 10.707], [-3.36, 3.392, 11.054], [-3.36, -1.61, 11.059], [-8.162, -1.608, 11.052], [-8.161, 3.392, 11.056], [-3.85, 0.898, 11.045], [-3.85, 5.902, 11.048], [-8.654, -4.102, 11.038], [-8.651, 0.9, 11.048], [-0.522, 4.299, 12.404], [-0.523, 9.34, 12.392], [-5.33, -0.67, 12.399], [-5.31, 4.298, 12.405], [-1.955, 1.808, 12.465], [-1.922, 6.794, 12.458], [-6.757, -3.2, 12.46], [-6.732, 1.807, 12.483], [-3.315, 0.125, 13.751], [-3.264, 5.104, 13.734], [-8.085, 5.102, 13.742], [-8.1, 0.097, 13.697], [-3.923, 2.665, 13.802], [-3.899, 7.651, 13.698], [-8.706, -2.378, 13.766], [-8.729, 2.663, 13.689], [-4.759, 4.192, 14.087], [-4.77, -0.85, 14.06], [0.04, 4.141, 14.077], [0.035, 9.183, 14.059], [-2.44, 1.683, 14.272], [-2.424, 6.658, 14.26], [-7.23, -3.355, 14.296], [-7.296, 1.651, 14.276], [-1.469, 3.243, 14.494], [-1.505, 8.287, 14.426], [-6.249, -1.775, 14.484], [-6.285, 3.299, 14.521], [-0.883, 0.675, 14.495], [-0.809, 5.711, 14.488], [-5.579, 5.77, 14.409], [-5.671, 0.651, 14.557], [-4.449, 4.238, 15.889], [-4.328, -1.046, 15.845], [-9.142, -0.923, 15.835], [-9.294, 3.996, 15.844], [-4.666, 6.609, 16.651], [-3.053, 3.078, 17.252], [-2.032, 9.4, 16.607], [-7.208, 3.829, 16.761], [-5.916, 10.343, 16.96], [-9.816, 1.071, 16.819], [-8.673, 7.343, 17.211], [-3.727, 10.291, 20.169], [-2.448, 6.622, 19.989], [-0.985, 13.142, 20.353], [-6.438, 7.406, 20.17], [-5.252, 3.796, 20.221], [-9.334, 4.522, 20.116], [-7.901, 10.949, 20.172], [-3.212, 12.657, 23.386], [-1.84, 9.084, 23.386], [-0.468, 5.511, 23.386], [-5.956, 9.799, 23.386], [-4.584, 6.226, 23.386], [-8.699, 6.94, 23.386], [-7.327, 3.367, 23.386], [-4.126, 8.369, 26.59], [-2.754, 4.796, 26.59], [-1.383, 11.228, 26.59], [-6.87, 5.511, 26.59], [-5.498, 11.942, 26.59], [-9.614, 2.653, 26.59], [-8.242, 9.084, 26.59]]}, "work_of_adhesion_is_capped": "The calculated work to part is larger than the metal's own work of cohesion, so the work of adhesion is the latter. The work to part is the interface's, and a margin of under about 0.1 J/m² doesn't settle which would break first.", "notes_on_the_results": {"warnings": ["By PET-MAD's energies of known phases, these two would react, by 0.70 eV an atom. This is their contact before any new phase has grown."]}, "run_times": ["search of a film's placings with PET-MAD (124 atoms): 112 s on 16 vCPUs (AMD EPYC).", "r²SCAN+rVV10 relaxation of a slab, 5 runs (28 to 124 atoms): 51 to 448 s each on 16 vCPUs (AMD EPYC, Intel Xeon).", "r²SCAN+rVV10 levels of a slab (124 atoms): 68 s on 16 vCPUs (AMD EPYC)."]}